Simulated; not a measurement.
{"formula": "MnHfSe3", "space_group": "Ama2", "property": "band gap", "method": {"name": "HSE06, without phonons or spin–orbit coupling, but for the values that name the coupling", "program": "dft", "known_error": "In our tests on eight chalcogenides of divalent manganese, HSE06 missed the measured gap by 0.3 eV on average, and was about 1 eV too narrow in the one oxide."}, "notes": ["Whether the gap is direct is judged in the zone of the magnetic cell, which is twice as large as the crystal's primitive cell and folds its bands.", "That is with the moments along c, and is only an estimate, since a magnet's band edges may be other states in the two methods.", "The remaining notes are on the crystal's structure and ground state.", "r²SCAN+rVV10 can choose the wrong magnetic order, or give one to a crystal that really has none."], "caution": "The crystal's structure or ground state is in some doubt; see the notes after the results.", "structure": {"cell": {"a": 3.803, "b": 19.097, "c": 6.582}, "sites": [["Mn", "4b", 0.25, 0.1529, 0], ["Hf", "4b", 0.25, 0.3433, 0.0416], ["Se", "4b", 0.25, 0.0911, 0.3515], ["Se", "4b", 0.25, 0.2494, 0.6852], ["Se", "4b", 0.25, 0.4188, 0.3517]], "relaxed_in": "r²SCAN+rVV10", "starting_structure": "a calculated one from the Alexandria database"}, "values": {"band_gap_eV": 1.52, "gap_type": "direct", "least_direct_gap_eV": 1.52, "band_gap_with_spin_orbit_eV": 1.52}, "ground_state": {"method": "r²SCAN+rVV10", "program": "dft", "energy_above_hull_meV_per_atom": 92, "band_gap_eV": 0.87, "band_gap_with_spin_orbit_eV": 0.87, "magnetic_order": "antiferromagnetic"}, "notes_on_the_results": {"notes": ["Spin–orbit coupling doesn't change the gap in r²SCAN+rVV10 on this structure, and so is taken not to change HSE06's.", "The remaining notes are on the crystal's structure and ground state.", "The crystal's relaxation moved far from the starting structure.", "A non-collinear magnetic order, of which none was calculated, is likely to be lower.", "In its magnetic order, a distortion strains the crystal by up to 0.3% and shifts atoms by up to 0.03 Å, which is averaged out in the structure that is given."]}, "run_times": {"this_property": ["HSE06 single point with band energies (20 atoms, 15 k-points, bands at 7 k-points, spin-polarised): 77 s on 32 vCPUs (AMD EPYC)."]}}